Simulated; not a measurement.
{"formula": "SrRuTeO6", "space_group": "P312", "property": "lattice thermal conductivity", "of": {"temperature_K": 300}, "method": {"name": "the phonons' Boltzmann equation with three-phonon, four-phonon and isotope scattering but none by spins, and wave-like tunnelling between branches, on forces from r²SCAN", "program": "The DFT code, phono3py 4.13 and FourPhonon 1.3, with our own scripts for the force constants", "known_error": "In our test of r²SCAN near 300 K on 44 crystals that are bonded in three dimensions, it lay typically 13% above single crystals' measured values and 50% above polycrystals', and one in ten was off by a factor of 2. None of those was a metal or a magnet, or held hydrogen."}, "notes": ["The crystal is taken as perfectly ordered, and any mixing of its elements on one kind of site, as in a solid solution, would usually lower the conductivity, and greatly if their masses differ widely.", "The conductivity is a mean over directions, for the perfect lattice as it is at 0 K, whether or not that survives to this temperature.", "The force constants were fitted to the forces in 78 randomly displaced supercells, with Born charges found by perturbation theory with PBEsol+U, on the crystal as relaxed in that, with a U of 3.5 eV on Ru.", "The forces are those of the antiferromagnetic state that was calculated, at 0 K. Heat that the spins carry is left out, and so is their scattering of phonons. That scattering would lower the lattice's part, above all where the spins are disordered. In our test at 300 K, MnF₂, MnO and MnTe, and NiO and Fe₂O₃ with a U, came out at 0.7 to 1.4 times their measured conductivities, but Cr₂O₃ at 3.4 times.", "The strongest bonds set the cubic forces' share, which says little of a loosely held atom.", "The carriers' medians are weighted by the heat that each mode carries, and that of the free path needn't be the product of the other two. These medians follow whichever modes still carry the heat, so more scattering can raise them.", "Branches are counted from the lowest at each wavevector.", "The phonons' mesh has 1,089 wavevectors, and a listed mode's share of the heat is that of all its equivalent wavevectors together. The modes nearest Γ also stand for the longer waves that the mesh misses, so their shares, and those of the lowest frequencies, depend on the mesh.", "Tunnelling between branches is in the conductivity, and is left out of the shares of the heat and of the medians.", "The heat capacity and the diffusivity too are the vibrations' alone.", "Wavevectors q are in the reciprocal axes of the conventional cell.", "The values leave out spin–orbit coupling.", "The remaining notes are on the crystal's structure and ground state.", "The magnetic orders were compared without spin–orbit coupling, which is strong on Ru, and can change which is lowest.", "r²SCAN can choose the wrong magnetic order, or give one to a crystal that really has none."], "caution": "The crystal's structure or ground state is in some doubt; see the notes after the results.", "values": {"conductivity_W_per_m_K": 4.9, "conductivity_by_axis_W_per_m_K": {"a": 5.8, "b": 5.8, "c": 3.0}, "isotopically_pure_conductivity_W_per_m_K": 4.9, "conductivity_in_100_nm_grains_W_per_m_K": 3.5, "conductivity_by_axis_within_one_100_nm_grain_W_per_m_K": {"a": 4.3, "b": 4.3, "c": 2.1}, "frequency_below_which_heat_is_carried_in_100_nm_grains_cm-1": {"50%": 74, "90%": 181}, "percent_of_heat_by_the_lowest_three_branches_in_100_nm_grains": 76, "lattice_thermal_diffusivity_mm2_per_s": 2.2, "isochoric_heat_capacity_MJ_per_m3_K": 2.22, "heat_carriers": {"median_free_path_nm": 28, "median_speed_km_per_s": 2.8, "median_lifetime_ps": 8.7, "percent_of_heat_capacity_that_carries_half_the_heat": 1.2}, "frequency_below_which_heat_is_carried_cm-1": {"50%": 67, "90%": 163}, "percent_of_heat_by_frequency_cm-1": {"0 to 50": 30, "50 to 75": 32, "75 to 100": 18, "100 to 125": 6, "125 to 150": 3, "150 to 175": 4, "175 to 200": 2, "200 to 225": 1, "225 to 250": 0, "over 250": 5}, "percent_of_heat_by_branch": {"1": 20, "2": 25, "3": 38, "4": 2, "5": 2, "6": 2, "7 to 27": 11}, "modes_that_carry_the_most_heat": [{"branch": 3, "at": "q = (1/11, 0, 0)", "equivalent_wavevectors": 6, "frequency_cm-1": 44, "speed_km_per_s": 6.5, "lifetime_ps": 31, "percent_of_heat": 8.6}, {"branch": 3, "at": "q = (1/11, 0, 1/9)", "equivalent_wavevectors": 12, "frequency_cm-1": 51, "speed_km_per_s": 5.7, "lifetime_ps": 13, "percent_of_heat": 5.0}, {"branch": 3, "at": "q = (0, 0, 1/9)", "equivalent_wavevectors": 2, "frequency_cm-1": 31, "speed_km_per_s": 4.3, "lifetime_ps": 64, "percent_of_heat": 3.1}, {"branch": 2, "at": "q = (1/11, 0, 1/9)", "equivalent_wavevectors": 12, "frequency_cm-1": 29, "speed_km_per_s": 2.8, "lifetime_ps": 32, "percent_of_heat": 3.1}, {"branch": 3, "at": "q = (1/11, 1/11, 0)", "equivalent_wavevectors": 6, "frequency_cm-1": 75, "speed_km_per_s": 6.1, "lifetime_ps": 15, "percent_of_heat": 2.9}, {"branch": 1, "at": "q = (1/11, 0, 1/9)", "equivalent_wavevectors": 12, "frequency_cm-1": 26, "speed_km_per_s": 3.2, "lifetime_ps": 20, "percent_of_heat": 2.6}, {"branch": 3, "at": "q = (2/11, 0, 1/9)", "equivalent_wavevectors": 12, "frequency_cm-1": 88, "speed_km_per_s": 5.5, "lifetime_ps": 8.2, "percent_of_heat": 2.3}, {"branch": 3, "at": "q = (2/11, −1/11, 1/9)", "equivalent_wavevectors": 6, "frequency_cm-1": 72, "speed_km_per_s": 5.1, "lifetime_ps": 14, "percent_of_heat": 1.8}], "heat_capacity_weighted_anharmonic_linewidth_percent_of_frequency": 2.5, "cubic_forces_at_classical_thermal_displacements_percent_of_harmonic": 15, "four_phonon_percent_of_heat_carrying_phonons_scattering": 4, "tunnelling_percent_of_conductivity": 5}, "structure": {"cell": {"a": 5.241, "c": 5.361}, "sites": [["Sr", "1a", 0, 0, 0], ["Ru", "1d", "1/3", "2/3", 0.5], ["Te", "1f", "2/3", "1/3", 0.5], ["O", "6l", 0.3829, 0.0069, 0.7036]], "relaxed_in": "r²SCAN", "starting_structure": "a calculated one from the Alexandria database"}, "ground_state": {"method": "r²SCAN", "program": "dft", "energy_above_hull_meV_per_atom": 0, "magnetic_order": "antiferromagnetic", "kind_of_order_is_decided_in_this_method": false}, "notes_on_the_results": {"notes": ["The conductivity would be 4% higher without four-phonon scattering, and unchanged in the relaxation-time approximation.", "Our own correction for the longest sound waves, which phono3py's mesh samples poorly, gives 11% of the conductivity.", "The grains' walls are taken to scatter every phonon. The conductivity in grains includes 0.26 W/(m K) of tunnelling, which was calculated again with the walls' scattering added to the modes' widths. The values by axis within one grain include tunnelling.", "Tunnelling isn't calculated again for the mean values without four-phonon scattering and with one isotope of each element, but is held at 0.26 W/(m K).", "By the fitted force constants, the lowest optical mode at Γ is 125 cm⁻¹, moving the atoms mostly perpendicular to c, with 78% of its kinetic energy on Sr; and the lowest mode of the waves that double the cell, at L, is 57 cm⁻¹, moving the atoms mostly perpendicular to c, with 36% of its kinetic energy on Sr, 25% on Te, 20% on O and 18% on Ru. A mode can be low because its atoms are heavy, so these shares needn't show which atom is held most loosely.", "A separate calculation of its harmonic spectrum, by frozen waves, found no imaginary mode at its own wavevectors.", "The remaining notes are on the crystal's structure and ground state.", "The magnetic order is undecided, since the lowest states are too close to rank with confidence.", "The gap depends on the order: in r²SCAN and on the same k-points, another state, with a net moment of 2.0 μB per formula unit, has a gap that is 0.10 eV narrower.", "Without a U, the gap in r²SCAN of a compound with moments on an open d shell can be several times too narrow."]}, "run_times": {"this_property": ["Drawing of randomly displaced supercells: 2 s on 4 vCPUs (Intel Xeon).", "r²SCAN single point, 82 runs (spin-polarised): from 17 s (54 atoms, 2×2×2 k-mesh) to 89 s (90 atoms, 12 k-points) on 16 vCPUs (AMD EPYC), summing to 66 min.", "PBEsol+U single point, 5 runs (18 atoms, spin-polarised): from 11 s (32 k-points, light settings) to 33 s (196 k-points) on 4 vCPUs (AMD EPYC), summing to 86 s.", "PBEsol+U search for the lowest filling of the orbitals, 2 runs (18 atoms, 12 k-points, spin-polarised, light settings): 7 to 49 s each on 4 vCPUs (AMD EPYC).", "PBEsol+U relaxation (18 atoms, 48 k-points, spin-polarised, 5 steps): 23 s on 4 vCPUs (AMD EPYC).", "PBEsol+U single point with band energies, 3 runs (18 atoms, 196 k-points, spin-polarised): from 13 s (bands at 20 k-points) to 21 s (bands at 42 k-points) on 16 vCPUs (AMD EPYC), summing to 49 s.", "PBEsol+U DFPT permittivity and Born charges with their ground state (18 atoms, 108 k-points, further k-points of its own for the field's response, spin-polarised): 35 s on 16 vCPUs (AMD EPYC).", "phono3py and FourPhonon, phonon Boltzmann transport with three-phonon scattering and randomly sampled four-phonon processes, after a fit of force constants to given forces (9 atoms, 1,089 three-phonon q-points): 5.5 min on 16 vCPUs (AMD EPYC).", "Together these used 20 vCPU-hours."]}}